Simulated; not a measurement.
{"material": "amorphous SiO₂/largely crystalline HfO₂ with an oxide layer of Ca, at 3.6×10¹⁴ cations/cm²", "family": "thinner and thicker dipole layers between amorphous silica and largely crystalline hafnia", "design": {"dopant": "Ca", "codopant": null, "share": 50, "cations": 4}, "added_cations_1e14_per_cm2": {"Ca": 3.63}, "method": "Learned potentials made this structure. NEP89 quenched the two films, and PET-MAD relaxed them, and then, with every mass set to 25 u, melted the middle of the stack at 5000 K, held it at 3200 K for 4.5 ps, cooled it to 1400 K in 9 ps and then to 100 K, and relaxed it. r²SCAN at 500 eV (PAW, Γ point, dipole correction) then relaxed it for up to 12 steps, towards 0.12 eV/Å. Atoms tagged 0 stayed where the potentials put them, and those tagged 2 moved as one body. The undoped stacks' and crystalline oxides' values were calculated beforehand in the DFT code, with the same PAW files. A threshold shift is the vacuum step of a blank, which is the same stack with a layer of HfO₂, less this stack's. The blank's layer has as many cations as this one. What HSE06 adds to the blank is taken from a blank with eight. No cell was tested for whether bonds still join the silica to the hafnia.", "check_against_measurements": "At this dose the method failed its check. With La, Al and Y, mean shifts from the blank were 0.165 V off, where predicting no shift gives 0.166, though the three came out in the measured order. From the stack with no layer, which wasn't the check's zero, they were 0.05 V off. The measured values were interpolated or scaled from other doses, and the other elements and quantities are unchecked at this one. No measured shift was compared for Ca.", "limits": "There is no silicon channel, gate metal or fixed charge, and the layer was put at the interface by hand. The potentials have no explicit long-range electrostatics. PET-MAD's energies favour large dipoles more than r²SCAN's do, so it probably exaggerates differences between layers. The slab's free faces can set its gap. The melt's height is fixed by an assumed volume for each oxide, which the added thickness mostly repeats.", "note": "This is one small glass. Its step scatters from glass to glass by 0.6 to 1.2 V, depending on the layer, so only the mean of many is a prediction. A state's shares are as the DFT code divides it among the atoms, and another division would give other shares.", "zero_of_the_shifts": "The blank only adds HfO₂ to HfO₂, which should shift nothing, yet its vacuum step lies 0.21 ± 0.05 V from that of the stack with no layer, for an unknown cause. So the zero of these shifts is unsure by about that much, and those from the blank were mostly more negative than the measured ones.", "threshold_shift_of_all_cells_V": {"mean": -0.455, "standard_error": 0.08, "cells": 128, "mean_from_the_stack_with_no_layer": -0.241}, "r2SCAN": {"vacuum_step_hafnia_less_silica_eV": -1.35, "slab_gap_eV": 4.027, "highest_filled_state_shares": {"Si": 0.04, "O": 0.94, "Hf": 0.01, "Ca": 0.01}, "lowest_empty_state_shares": {"Si": 0.0, "O": 0.4, "Hf": 0.6, "Ca": 0.0}, "threshold_shift_V": 0.118, "largest_force_left_eV_per_angstrom": 0.265, "dopants": {"Ca": {"effective_coordination_number": 4.96, "oxygen_bond_angstrom": 2.359, "share_of_its_oxygens_on_Si": 0.53, "share_of_its_oxygens_on_Hf": 0.59}}, "Si_O_Si_bridges": 45, "oxygens_on_one_Si": 6, "O_O_bonds": 0}, "structure_from_the_learned_potentials": {"cell_angstrom": [10.5, 10.5, 28.0], "elements": "Si Si O O Si O Si O Si Si O O O O O O Si O O Si O O Si O O O O O Si O O O O Si O O Si Si O O Si O Si Si O O Si Si O O O O O O Si O O O O O O O Si O O Si O Si Si O O Si O O O Hf Hf O Hf Hf O Hf Hf O O O O O O Hf O O O O O O O O O Hf Hf O O O Hf Hf O O O Hf O O O O Hf O Hf O O Hf Hf O Hf Hf Hf Hf O O O O O Hf O Hf O O O O O Hf O O O Hf Ca O Ca O O Ca O Ca", "tags": "10101111000111100010000110110000000110011110001110101001110001100001000111221222111212212211122122212112111212222121112212112121112222112121112211111111", "positions_angstrom": [[0.402, 3.242, 12.076], [3.743, 7.962, 6.406], [9.652, 9.177, 10.938], [6.683, 7.696, 8.301], [9.478, 5.906, 11.8], [1.222, 7.846, 9.714], [6.607, 9.888, 12.148], [2.702, 5.625, 9.438], [7.82, 4.75, 7.459], [2.595, 2.684, 7.736], [5.491, 1.182, 6.573], [4.421, 2.743, 12.87], [5.72, 6.167, 13.476], [2.073, 8.956, 15.236], [6.202, 9.893, 10.572], [7.615, 5.301, 8.978], [2.109, 6.927, 8.716], [10.08, 1.79, 8.572], [6.127, 6.695, 10.74], [6.416, 6.373, 9.186], [4.412, 10.348, 8.535], [3.906, 3.559, 8.055], [4.159, 0.345, 6.998], [8.047, 0.106, 12.457], [3.347, 5.167, 13.103], [9.396, 4.462, 7.296], [5.474, 0.251, 12.951], [4.344, 1.186, 10.768], [6.806, 7.455, 6.69], [1.114, 6.364, 7.584], [6.284, 1.548, 9.069], [2.072, 2.208, 9.172], [2.573, 7.153, 5.554], [4.028, 4.717, 9.176], [5.128, 5.672, 8.523], [10.435, 2.14, 10.99], [10.112, 8.058, 9.827], [6.64, 1.864, 7.504], [7.368, 5.939, 6.434], [2.012, 3.32, 11.845], [1.602, 10.296, 11.994], [10.432, 3.019, 13.593], [9.455, 9.786, 12.439], [9.496, 8.738, 6.762], [3.752, 9.564, 6.106], [1.523, 3.654, 7.062], [4.265, 1.196, 12.376], [0.727, 1.529, 9.75], [4.295, 4.154, 10.684], [0.493, 5.216, 5.366], [10.111, 4.502, 11.432], [6.892, 3.44, 7.227], [9.58, 8.929, 13.812], [9.544, 8.254, 8.323], [1.056, 6.641, 5.992], [9.419, 6.75, 10.439], [6.816, 8.356, 12.603], [1.376, 0.137, 10.398], [3.296, 7.754, 7.971], [2.926, 1.389, 6.845], [8.011, 1.134, 7.106], [1.696, 8.729, 12.396], [3.478, 3.966, 12.12], [10.473, 7.84, 5.809], [5.292, 7.533, 6.074], [9.605, 1.288, 7.078], [10.063, 10.273, 6.696], [5.312, 0.455, 9.723], [0.107, 3.94, 6.358], [7.954, 8.522, 6.219], [10.096, 2.412, 5.97], [6.596, 6.762, 12.303], [0.491, 0.392, 16.823], [8.502, 5.675, 18.419], [1.899, 4.109, 20.817], [8.619, 0.608, 22.199], [7.059, 2.173, 16.855], [4.617, 7.614, 20.623], [3.372, 0.61, 22.208], [6.033, 2.36, 21.098], [5.63, 7.666, 16.82], [1.658, 9.243, 17.148], [0.861, 7.939, 14.034], [9.87, 4.112, 20.612], [0.438, 2.323, 19.032], [9.868, 0.611, 20.616], [4.668, 2.364, 22.575], [5.801, 9.345, 18.977], [4.618, 0.614, 20.62], [0.786, 5.86, 21.098], [8.147, 7.748, 16.979], [7.719, 2.457, 15.063], [8.328, 0.394, 16.758], [9.867, 7.612, 20.613], [1.898, 7.612, 20.818], [5.906, 2.366, 18.959], [9.916, 2.363, 22.572], [7.476, 9.361, 22.622], [7.476, 5.856, 22.627], [7.099, 9.406, 17.372], [6.033, 9.36, 21.1], [10.324, 6.454, 13.045], [7.931, 5.762, 12.352], [2.225, 2.361, 22.634], [9.569, 7.61, 18.499], [9.789, 0.638, 18.4], [0.266, 4.326, 16.793], [2.226, 9.361, 22.633], [0.52, 9.339, 18.965], [3.37, 7.61, 22.21], [7.148, 0.61, 20.807], [4.618, 4.118, 20.623], [1.898, 0.61, 20.82], [3.4, 4.997, 17.085], [0.785, 2.36, 21.102], [3.409, 2.397, 18.241], [7.057, 5.99, 17.035], [5.541, 5.932, 18.872], [9.917, 9.357, 22.573], [8.622, 7.607, 22.199], [9.87, 4.02, 18.527], [7.475, 2.358, 22.621], [4.482, 0.82, 18.53], [4.492, 7.76, 18.48], [0.784, 9.36, 21.101], [1.598, 5.855, 17.067], [7.148, 4.11, 20.808], [0.208, 0.319, 12.736], [5.752, 0.58, 16.935], [3.384, 9.726, 18.097], [7.145, 7.608, 20.815], [3.37, 4.11, 22.209], [9.917, 5.858, 22.57], [8.621, 4.108, 22.197], [0.564, 5.852, 18.958], [8.592, 2.512, 18.099], [4.668, 5.861, 22.584], [8.508, 9.427, 18.812], [2.225, 5.861, 22.629], [4.586, 4.011, 18.376], [0.296, 7.642, 16.932], [1.539, 6.261, 15.09], [4.67, 9.363, 22.579], [6.031, 5.858, 21.106], [9.715, 1.205, 14.863], [6.024, 4.035, 16.895], [3.878, 6.404, 14.727], [2.701, 7.414, 17.801], [2.814, 0.587, 12.722], [10.003, 4.888, 14.761], [7.881, 5.353, 15.432], [6.671, 4.128, 13.988]]}, "structure_after_r2SCAN": {"cell_angstrom": [10.5, 10.5, 28.0], "elements": "Si Si O O Si O Si O Si Si O O O O O O Si O O Si O O Si O O O O O Si O O O O Si O O Si Si O O Si O Si Si O O Si Si O O O O O O Si O O O O O O O Si O O Si O Si Si O O Si O O O Hf Hf O Hf Hf O Hf Hf O O O O O O Hf O O O O O O O O O Hf Hf O O O Hf Hf O O O Hf O O O O Hf O Hf O O Hf Hf O Hf Hf Hf Hf O O O O O Hf O Hf O O O O O Hf O O O Hf Ca O Ca O O Ca O Ca", "tags": "10101111000111100010000110110000000110011110001110101001110001100001000111221222111212212211122122212112111212222121112212112121112222112121112211111111", "positions_angstrom": [[0.532, 3.287, 12.154], [3.743, 7.962, 6.406], [9.585, 9.138, 10.914], [6.683, 7.696, 8.301], [9.387, 5.97, 11.819], [1.229, 7.856, 9.707], [6.673, 9.946, 12.038], [2.704, 5.624, 9.446], [7.82, 4.75, 7.459], [2.595, 2.684, 7.736], [5.491, 1.182, 6.573], [4.448, 2.597, 12.834], [5.756, 6.66, 13.505], [2.207, 8.981, 15.046], [6.228, 9.89, 10.489], [7.615, 5.301, 8.978], [2.109, 6.927, 8.716], [10.08, 1.79, 8.572], [6.068, 6.781, 10.71], [6.416, 6.373, 9.186], [4.412, 10.348, 8.535], [3.906, 3.559, 8.055], [4.159, 0.345, 6.998], [8.044, 0.283, 12.32], [3.915, 5.001, 13.273], [9.396, 4.462, 7.296], [5.436, 0.087, 12.892], [4.323, 1.134, 10.742], [6.806, 7.455, 6.69], [1.114, 6.364, 7.584], [6.284, 1.548, 9.069], [2.072, 2.208, 9.172], [2.573, 7.153, 5.554], [4.028, 4.717, 9.176], [5.128, 5.672, 8.523], [10.574, 2.305, 10.965], [10.114, 8.036, 9.82], [6.64, 1.864, 7.504], [7.368, 5.939, 6.434], [2.098, 3.58, 11.883], [1.53, 10.256, 11.942], [10.699, 2.914, 13.667], [9.388, 9.844, 12.373], [9.496, 8.738, 6.762], [3.752, 9.564, 6.106], [1.523, 3.654, 7.062], [4.242, 1.074, 12.343], [0.73, 1.542, 9.735], [4.369, 4.153, 10.674], [0.493, 5.216, 5.366], [10.07, 4.546, 11.802], [6.892, 3.44, 7.227], [9.47, 9.176, 13.851], [9.544, 8.254, 8.323], [1.056, 6.641, 5.992], [9.488, 6.668, 10.386], [7.162, 8.457, 12.394], [1.316, 0.118, 10.344], [3.296, 7.754, 7.971], [2.926, 1.389, 6.845], [8.011, 1.134, 7.106], [1.526, 8.711, 12.398], [3.648, 3.928, 12.154], [10.473, 7.84, 5.809], [5.292, 7.533, 6.074], [9.605, 1.288, 7.078], [10.063, 10.273, 6.696], [5.313, 0.454, 9.699], [0.107, 3.94, 6.358], [7.954, 8.522, 6.219], [10.096, 2.412, 5.97], [6.64, 6.922, 12.232], [0.43, 0.558, 16.521], [8.417, 5.911, 18.132], [1.814, 4.34, 20.498], [8.533, 0.838, 21.88], [7.003, 2.4, 16.551], [4.532, 7.844, 20.304], [3.286, 0.841, 21.889], [5.947, 2.59, 20.779], [5.512, 7.876, 16.512], [1.645, 9.458, 16.879], [0.678, 8.024, 14.128], [9.784, 4.343, 20.293], [0.354, 2.544, 18.716], [9.783, 0.841, 20.297], [4.582, 2.594, 22.256], [5.732, 9.56, 18.662], [4.532, 0.844, 20.301], [0.7, 6.091, 20.779], [8.067, 7.969, 16.686], [7.699, 2.752, 14.798], [8.256, 0.634, 16.49], [9.781, 7.842, 20.294], [1.813, 7.842, 20.499], [5.849, 2.587, 18.641], [9.831, 2.593, 22.253], [7.391, 9.592, 22.303], [7.39, 6.086, 22.308], [7.023, 9.626, 17.069], [5.947, 9.591, 20.781], [10.057, 6.704, 13.062], [7.814, 5.756, 12.234], [2.14, 2.591, 22.315], [9.514, 7.833, 18.16], [9.726, 0.861, 18.089], [0.209, 4.523, 16.538], [2.141, 9.591, 22.314], [0.448, 9.52, 18.639], [3.285, 7.841, 21.891], [7.062, 0.84, 20.488], [4.532, 4.348, 20.304], [1.812, 0.841, 20.501], [3.343, 5.267, 16.872], [0.7, 2.59, 20.783], [3.353, 2.619, 17.939], [6.974, 6.226, 16.756], [5.488, 6.151, 18.578], [9.832, 9.587, 22.254], [8.536, 7.837, 21.88], [9.759, 4.248, 18.231], [7.389, 2.588, 22.302], [4.435, 1.051, 18.205], [4.398, 7.972, 18.177], [0.699, 9.59, 20.782], [1.535, 6.036, 16.78], [7.063, 4.341, 20.489], [0.153, 0.372, 12.598], [5.689, 0.806, 16.609], [3.357, 9.94, 17.778], [7.059, 7.838, 20.496], [3.285, 4.34, 21.89], [9.831, 6.088, 22.25], [8.535, 4.338, 21.878], [0.456, 6.114, 18.636], [8.514, 2.744, 17.811], [4.582, 6.091, 22.265], [8.442, 9.639, 18.5], [2.139, 6.091, 22.31], [4.527, 4.226, 18.078], [0.215, 7.868, 16.474], [1.543, 6.303, 14.798], [4.584, 9.593, 22.26], [5.945, 6.088, 20.787], [9.601, 1.227, 14.64], [5.917, 4.246, 16.558], [3.823, 6.836, 14.526], [2.558, 7.63, 17.618], [2.768, 0.52, 12.657], [9.818, 4.815, 14.529], [7.812, 5.547, 15.211], [6.275, 4.383, 13.945]]}, "run_times": ["melt and quench of 2 cells with the learned potential PET-MAD, 64 runs (152 atoms): 1,801 to 5,402 s each on 4 vCPUs (AMD EPYC, Intel Xeon).", "r²SCAN relaxation, 128 runs (152 atoms): 85 to 883 s each on 16 vCPUs (AMD EPYC, Intel Xeon).", "HSE06 single point, 4 runs (152 atoms): 352 to 643 s each on 16 vCPUs (AMD EPYC, Intel Xeon)."]}